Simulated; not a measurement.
{"formula": "HfZrBi", "space_group": "P4/nmm", "property": "orbital make-up of the electronic states", "method": {"name": "r²SCAN, with Löwdin's projections of the states", "program": "our DFT code", "known_error": "In our tests on 61 crystals, our DFT code and VASP agreed within 0.05 eV on a centre and 1 point on a share nine times in ten, but another choice of orbitals often changes a share by 10 to 60% of itself, and typically moves a centre by 0.1 eV, or by 0.3 for an early metal's d and 0.7 for a metal's p."}, "notes": ["Our DFT code projects the states on free atoms' orbitals, made orthogonal by Löwdin's method, and our own script averages over energy, so counts and shares are approximate.", "A shell's centre is the mean energy of the middle 80% of its filled states, over all its element's atoms, and its marks are the means around their 10% and 90% points. Its count includes its share of the bonds, so a formally empty shell has one too.", "Energies are from the Fermi level, and states are counted down to −17 eV. A shell may have gaps between its marks, so its centre is a mean and needn't be a level. Weight in a distant band can pull a mark far out, and the centre too.", "Densities of states are of both spins, and are converged to about 5%, except beside narrow peaks and in dips. Those at the Fermi level are averaged over about 0.1 eV, so beside a steep edge they take in its tail.", "The rest of the states lies in shells that aren't named, such as most elements' outer s, or in no orbital, as between the atoms. Most metals' empty p shells aren't projected on, so their neighbours' counts and shares take in part of that weight.", "These states are calculated without spin–orbit coupling, which would split Bi 6p and Hf 5d."], "structure": {"origin_choice": 2, "cell": {"a": 4.131, "c": 8.252}, "sites": [["Hf", "2a", 0.75, 0.25, 0], ["Zr", "2c", 0.25, 0.25, 0.3659], ["Bi", "2c", 0.25, 0.25, 0.7291]], "relaxed_in": "r²SCAN", "starting_structure": "a calculated one from the Alexandria database"}, "values": {"filled_shells": {"Hf 5d": {"electrons_per_atom": 3.3, "centre_eV": -1.78, "lower_mark_eV": -5.3, "upper_mark_eV": -0.3}, "Zr 4d": {"electrons_per_atom": 3.2, "centre_eV": -1.97, "lower_mark_eV": -5.5, "upper_mark_eV": -0.4}, "Bi 6s": {"electrons_per_atom": 1.5, "centre_eV": -12.09, "lower_mark_eV": -12.6, "upper_mark_eV": -10.6}, "Bi 6p": {"electrons_per_atom": 3.6, "centre_eV": -3.88, "lower_mark_eV": -5.4, "upper_mark_eV": -2.2}}, "states_at_the_fermi_level_per_eV_per_atom": 0.7, "mean_states_per_eV_per_atom_in_ranges_from_the_fermi_level": {"−1.5 to 0 eV": 0.76, "−0.3 to 0 eV": 0.69, "0 to 0.3 eV": 0.62, "0 to 1.5 eV": 0.69}, "shares_at_the_fermi_level_percent": {"Zr 4d": 53, "Hf 5d": 38, "Bi 6p": 4, "the rest": 5}, "states_at_the_fermi_level_per_eV_per_atom_of_its_element": {"Hf 5d": 0.81, "Zr 4d": 1.11, "Bi 6s": 0.01, "Bi 6p": 0.074}}, "ground_state": {"method": "r²SCAN", "program": "our DFT code", "energy_above_hull_meV_per_atom": 46, "magnetic_order": "none"}, "notes_on_the_results": {"notes": ["Within 1.5 eV of the Fermi level the density of states, per eV and atom and averaged over about 0.1 eV, is highest (1.37) at the lower end of that range. Within 1.5 eV of the Fermi level it is lowest (0.51) at +0.75 eV.", "The remaining notes are on the crystal's structure and ground state.", "The crystal's relaxation began in space group Pmmn with 6 atoms in the primitive cell, and ended within 0.03 Å of the higher symmetry of space group P4/nmm."]}, "run_times": {"this_property": ["Our DFT code, r²SCAN single point with density of states (6 atoms, 405 k-points, 2,048-point k-mesh for the density of states): 29 s on 16 vCPUs (Intel Xeon)."]}}